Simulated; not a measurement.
{"formula": "CaZn2Ge2", "space_group": "C2/m", "property": "plasma frequency and Fermi velocity", "method": {"name": "r²SCAN", "program": "The DFT code and BoltzTraP2 26.3.1", "known_error": "In our tests on 28 metals, its plasma frequencies missed the measured ones by 13% in the median and were mostly too high, most of all in the magnets Fe and FeSn, at 1.7 and 2.6 times the measured."}, "notes": ["BoltzTraP2 interpolated the bands from 4201 irreducible k-points. The sums over the Fermi surface are at 300 K, without spin–orbit coupling. The plasma frequency is Drude's, unscreened. All electrons are taken to have one mean free path λ, which isn't calculated. Correlations that make electrons heavier are left out."], "values": {"plasma_frequency_eV": 1.8, "rms_fermi_velocity_1e5_m_per_s": 4.69, "resistivity_times_mean_free_path_1e-16_ohm_m2": 77.7, "lowest_plasma_frequency_eV": 1.63, "highest_plasma_frequency_eV": 1.98, "resistivity_times_mean_free_path_along_best_axis_1e-16_ohm_m2": 68.5, "resistivity_times_mean_free_path_along_worst_axis_1e-16_ohm_m2": 91.9}, "structure": {"cell": {"a": 6.069, "b": 6.046, "c": 5.983, "beta": 119.44}, "sites": [["Ca", "2a", 0, 0, 0], ["Zn", "4h", 0, 0.2182, 0.5], ["Ge", "4i", 0.4175, 0, 0.7621]], "relaxed_in": "r²SCAN", "starting_structure": "a calculated one from the Alexandria database"}, "ground_state": {"method": "r²SCAN", "program": "dft", "energy_above_hull_meV_per_atom": 13, "magnetic_order": "none"}, "notes_on_the_results": {"notes": ["The plasma frequency is 1.98 eV at 5° from c, 1.77 along b and 1.63 at 5° from the normal to the bc plane, with a root mean square of 1.80. On their own k-mesh, these sums have 0.11 states per eV and atom at the Fermi level.", "The resistivity times λ is 68.5 × 10⁻¹⁶ Ω m² at 7° from c, 76.2 along b and 91.9 at 7° from the normal to the bc plane, with a harmonic mean of 77.7."]}, "run_times": {"this_property": ["r²SCAN single point with band energies (5 atoms, 567 k-points, bands at 221 k-points): 14 s on 4 vCPUs (AMD EPYC).", "r²SCAN single point with band energies, 7 runs (5 atoms, 567 k-points): from 4 s (bands at 320 k-points) to 15 s (bands at 2,101 k-points) on 16 vCPUs (AMD EPYC), summing to 61 s.", "BoltzTraP2, band interpolation and Boltzmann transport, 3 runs (5 atoms, 4 bands): from 6 s (221 irreducible k-points) to 14 s (1,573 irreducible k-points) on 4 vCPUs (AMD EPYC), summing to 26 s.", "BoltzTraP2, band interpolation and Boltzmann transport (5 atoms, 4 bands, 4,201 irreducible k-points): 97 s on 32 vCPUs (AMD EPYC).", "Together these used 71 vCPU-minutes."]}}